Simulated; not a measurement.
{"formula": "ZnScCrS4", "space_group": "Imma", "property": "magnetic ground state among collinear orders", "method": {"name": "r²SCAN", "program": "dft", "known_error": "On insulators without a U in our tests, it told rightly whether a magnet has a net moment or is an antiferromagnet in 124 of 135, missed measured ordered moments by 0.4 μB on average, and gave an order to 9 of 22 that really have none. Its competing phases and elements may have used one too. Put on one zero, their energies agreed within 0.13 meV per atom in nine of ten, but about one magnetic run in fifty ended in another state."}, "notes": ["The moments are spins alone, and a site's is that within a sphere whose radius is about 0.4 of its atom's shortest bond.", "A label such as S2 counts that element's sites, in the structure's order."], "caution": "Some of these results are doubtful; see the notes after them.", "structure": {"cell": {"a": 7.238, "b": 7.263, "c": 10.244}, "sites": [["Zn", "4e", 0, 0.25, 0.6281], ["Sc", "4c", 0.25, 0.25, 0.25], ["Cr", "4a", 0, 0, 0], ["S", "8h", 0, 0.0058, 0.237], ["S", "8i", 0.2279, 0.25, 0.9999]], "relaxed_in": "r²SCAN", "starting_structure": "a calculated one from the Alexandria database"}, "values": {"magnetic_order": "antiferromagnetic", "kind_of_order_is_decided_in_this_method": true, "net_moment_μB_per_formula_unit": 0.0, "site_moments_μB": {"Cr": [2.76, -2.76], "S2": [0.04, -0.04]}, "list_of_orders": [{"order": "the ground state's order (spins opposed in none of the Cr–Cr pairs at 3.63 Å, all at 6.27 Å, 4/5 at 7.25 Å and none at 7.26 Å)", "energy_meV_per_magnetic_atom": -9.1}, {"order": "spins opposed in none of the Cr–Cr pairs at 3.63 Å, half at 6.27 Å, 3/5 at 7.25 Å and none at 7.26 Å", "energy_meV_per_magnetic_atom": -5.3}, {"order": "parallel spins", "energy_meV_per_magnetic_atom": 0}, {"order": "spins opposed in half of the Cr–Cr pairs at 3.63 Å, half at 6.27 Å, 3/5 at 7.25 Å and all at 7.26 Å", "energy_meV_per_magnetic_atom": 0.9}, {"order": "spins opposed in all of the Cr–Cr pairs at 3.63 Å, none at 6.27 Å, 4/5 at 7.25 Å and none at 7.26 Å", "energy_meV_per_magnetic_atom": 10.3}]}, "ground_state": {"method": "r²SCAN", "program": "dft", "energy_above_hull_meV_per_atom": 30}, "notes_on_the_results": {"notes": ["By their coarse meshes of k-points, the list's energies can be several meV off.", "Spins are parallel out to 3.63 Å, and opposed in all of the Cr–Cr pairs at 6.27 Å and in 4/5 at 7.25 Å. The spins form alternating (001) layers, 5.1 Å apart.", "This is the lowest state found from ten collinear starts. The list's distances and energies, per Cr, are from rougher runs with fewer k-points, on the structure relaxed from parallel spins. With the full k-points, and relaxed only where that promised a gain, this state lies 9.1 meV per Cr below parallel spins. Relaxing this order promised next to no gain, so its structure is the one to which the parallel start relaxed. The list leaves out further states, from +1.9 up.", "Without a U, the gap in r²SCAN of a compound with moments on an open d shell can be several times too narrow."]}}